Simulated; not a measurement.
{"formula": "V13Al3", "space_group": "Amm2", "property": "orbital make-up of the electronic states", "method": {"name": "r²SCAN, with Löwdin's projections of the states", "program": "our DFT code", "known_error": "In our tests on 61 crystals, our DFT code and VASP agreed within 0.05 eV on a centre and 1 point on a share nine times in ten, but another choice of orbitals often changes a share by 10 to 60% of itself, and typically moves a centre by 0.1 eV, or by 0.3 for an early metal's d and 0.7 for a metal's p."}, "notes": ["Our DFT code projects the states on free atoms' orbitals, made orthogonal by Löwdin's method, and our own script averages over energy, so counts and shares are approximate.", "A shell's centre is the mean energy of the middle 80% of its filled states, over all its element's atoms, and its marks are the means around their 10% and 90% points. Its count includes its share of the bonds, so a formally empty shell has one too.", "Energies are from the Fermi level, and states are counted down to −17 eV. A shell may have gaps between its marks, so its centre is a mean and needn't be a level. Weight in a distant band can pull a mark far out, and the centre too.", "Densities of states are of both spins, and are converged to about 5%, except beside narrow peaks and in dips. Those at the Fermi level are averaged over about 0.1 eV, so beside a steep edge they take in its tail.", "The rest of the states lies in shells that aren't named, such as most elements' outer s, or in no orbital, as between the atoms. Most metals' empty p shells aren't projected on, so their neighbours' counts and shares take in part of that weight.", "The remaining notes are on the crystal's structure and ground state.", "r²SCAN can give a metal moments that are too large, or that the real one lacks, and can choose the wrong order."], "structure": {"cell": {"a": 6.088, "b": 8.543, "c": 8.501}, "sites": [["V", "2a", 0, 0, -0.0014], ["V", "2a", 0, 0, 0.4826], ["V", "2b", 0.5, 0, 0], ["V", "4c", 0.2471, 0, 0.2376], ["V", "4d", 0, 0.2417, 0.2363], ["V", "4e", 0.5, 0.2398, 0.2393], ["V", "8f", 0.2471, 0.248, 0.9917], ["Al", "2b", 0.5, 0, 0.4853], ["Al", "4c", 0.249, 0, 0.7441]], "relaxed_in": "r²SCAN", "starting_structure": "a calculated one from the Alexandria database"}, "values": {"filled_shells": {"V 3d": {"electrons_per_atom": 4.0, "centre_eV": -1.56, "lower_mark_eV": -3.1, "upper_mark_eV": -0.4}, "Al 3p": {"electrons_per_atom": 2.6, "centre_eV": -3.04, "lower_mark_eV": -6.0, "upper_mark_eV": -0.8}}, "states_at_the_fermi_level_per_eV_per_atom": 0.96, "mean_states_per_eV_per_atom_in_ranges_from_the_fermi_level": {"−1.5 to 0 eV": 1.31, "−0.3 to 0 eV": 1.05, "0 to 0.3 eV": 1.0, "0 to 1.5 eV": 0.86}, "shares_at_the_fermi_level_percent": {"V 3d": 86, "Al 3p": 4, "the rest": 10}, "states_at_the_fermi_level_per_eV_per_atom_of_its_element": {"V 3d": 1.01, "Al 3p": 0.22}}, "ground_state": {"method": "r²SCAN", "program": "our DFT code", "energy_above_hull_meV_per_atom": 87, "magnetic_order": "ferrimagnetic"}, "notes_on_the_results": {"notes": ["Within 1.5 eV of the Fermi level the density of states, per eV and atom and averaged over about 0.1 eV, is highest (1.85) at −1.30 eV. It stays above half of that from −1.83 to +0.53 eV, which reaches beyond those 1.5 eV. Within 1.5 eV of the Fermi level it is lowest (0.67) at +1.15 eV.", "The remaining notes are on the crystal's structure and ground state.", "Another structure of this formula, one built by analogy with a form of V₁₃Ga₃, in space group Amm2 too but with its atoms arranged differently, lies 60 meV per atom below the crystal."]}, "run_times": {"this_property": ["Our DFT code, r²SCAN single point with density of states (16 atoms, 6×6×6 k-mesh, 11×11×11 k-mesh for the density of states, spin-polarised): 3.0 min on 16 vCPUs (AMD EPYC)."]}}